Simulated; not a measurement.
{"formula": "IrTe2", "space_group": "C2", "property": "Mössbauer parameters", "of": {"nucleus": "193Ir"}, "method": {"name": "r²SCAN+rVV10", "program": "dft", "known_error": "These runs use's own PAW data, which differ from the ground state's."}, "notes": ["Spin–orbit coupling is left out, which can move the gradients at and beside Ir and Te. In our tests it moved some heavy elements' by next to nothing, and Bi's in Bi₂Se₃ by over half.", "The remaining notes are on the crystal's structure and ground state.", "A real form can lie above another if it is made at high pressure or temperature. DFT can also misrank two forms, as r²SCAN puts rutile above anatase, and hcp Co above bcc."], "values": {"sites": {"Ir1": {"isomer_shift_mm_per_s": -0.44, "quadrupole_splitting_mm_per_s": 1.61, "Vzz_1e21_V_per_m2": 10.1, "asymmetry": 0.41, "Vzz_axis": "at 63° to its shortest bond (to Te)"}, "Ir2": {"isomer_shift_mm_per_s": -0.36, "quadrupole_splitting_mm_per_s": 1.19, "Vzz_1e21_V_per_m2": 7.35, "asymmetry": 0.55, "Vzz_axis": "at 73° to its shortest bond (to Te)"}, "Ir3": {"isomer_shift_mm_per_s": -0.38, "quadrupole_splitting_mm_per_s": 1.53, "Vzz_1e21_V_per_m2": 9.65, "asymmetry": 0.4, "Vzz_axis": "at 63° to its shortest bond (to Te)"}, "Ir4": {"isomer_shift_mm_per_s": -0.44, "quadrupole_splitting_mm_per_s": -2.65, "Vzz_1e21_V_per_m2": -16.7, "asymmetry": 0.43, "Vzz_axis": "towards a neighbouring Te"}, "Ir5": {"isomer_shift_mm_per_s": -0.42, "quadrupole_splitting_mm_per_s": -2.56, "Vzz_1e21_V_per_m2": -16.3, "asymmetry": 0.34, "Vzz_axis": "towards a neighbouring Te"}}, "mean_isomer_shift_mm_per_s": -0.41}, "structure": {"cell": {"a": 12.864, "b": 3.981, "c": 22.843, "beta": 92.22}, "sites": [["Ir", "2a", 0, 0, 0], ["Ir", "2b", 0, 0.3433, 0.5], ["Ir", "4c", 0.1333, 0.8409, 0.3725], ["Ir", "4c", 0.1359, 0.5109, 0.8687], ["Ir", "4c", 0.2296, 0.8332, 0.7581], ["Te", "4c", 0.0017, 0.3422, 0.6156], ["Te", "4c", 0.0023, 0.0042, 0.1159], ["Te", "4c", 0.0961, 0.3423, 0.7578], ["Te", "4c", 0.1326, 0.84, 0.2574], ["Te", "4c", 0.1335, 0.499, 0.9863], ["Te", "4c", 0.1363, 0.8431, 0.4891], ["Te", "4c", 0.2309, 0.5021, 0.1313], ["Te", "4c", 0.2322, 0.8415, 0.6398]], "relaxed_in": "r²SCAN+rVV10", "starting_structure": "a measured one from the Crystallography Open Database"}, "ground_state": {"method": "r²SCAN+rVV10", "program": "dft", "energy_above_hull_meV_per_atom": 32, "magnetic_order": "none"}, "notes_on_the_results": {"notes": ["The parameters are for atoms at rest. Velocities are for the γ ray of 73 keV. The splitting has the sign of eQVzz, for the ground level's tabulated quadrupole moment Q of +751 mb (Stone, IAEA, INDC(NDS)-0833, 2021). A site's number counts its element's sites in the structure's order.", "By Löwdin's projections in the DFT code, Ir1's d orbitals hold 8.14 electrons, and dxy + dx²−y² − (dxz + dyz)/2 − dz² is −0.05, with z along the axis of Vzz; Ir4's d orbitals hold 8.10 electrons, and dxy + dx²−y² − (dxz + dyz)/2 − dz² is −0.12, with z along the axis of Vzz; Ir5's d orbitals hold 8.09 electrons, and dxy + dx²−y² − (dxz + dyz)/2 − dz² is −0.12, with z along the axis of Vzz. These counts move charge from anions to cations, so they compare only between sites with like neighbours, and to about 0.03 electron. A positive imbalance makes Vzz more positive, but uneven p orbitals, which aren't counted, often outweigh it.", "The isomer shift is against Ir metal, from the density at the nucleus by a straight line that is fitted to the measured shifts of 7 sites. So few sites make the known error itself unsure, and five of them are complex ions, which we calculated in salts of our own choice.", "The remaining notes are on the crystal's structure and ground state.", "The crystal lies 32 meV per atom above another structure of this formula, one from the Materials Project in space group C2/m."]}, "run_times": {"this_property": ["r²SCAN+rVV10 single point with electric field gradients (24 atoms, 375 k-points): 83 s on 16 vCPUs (Intel Xeon).", "r²SCAN+rVV10 single point with electric field gradients on a coarser k-mesh as a check (24 atoms, 225 k-points): 1.8 min on 16 vCPUs (Intel Xeon).", "r²SCAN+rVV10 single point (24 atoms, 225 k-points): 4.2 min on 16 vCPUs (Intel Xeon).", "Together these used 2.0 vCPU-hours."]}}